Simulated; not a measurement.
{"series": "Ions by the loss of Cl from MoCl2(PMe3)ₙ, in the gas", "what_changes": "the number of PMe3 ligands, n", "about": "These values are gathered from the members' own records, and the series may have further members that aren't given here. A pair of members is compared in the methods that have both. The methods disagree on it if two put it in opposite orders, each by more than any stated margin, and it's otherwise too close to tell if one is within that margin. Signs are counted likewise. A percentage is null where the mean size is within the margin. Agreement between methods doesn't show that they're right.", "quantities": [{"quantity": "the threshold at 0 K of dissociative attachment, with the electron on what is lost, in eV", "methods_and_checks": ["A threshold is the least energy that an electron has to bring for the parts at rest, with no barrier or resonance calculated, and a negative one means that the step gives out energy. Single points in PySCF, in a triple-zeta basis with diffuse functions (quadruple zeta for CCSD(T)), on ωB97X-D3(BJ) structures, with a shared spin–orbit shift and, unless the value is vertical, zero-point energy. A member may never have been made. Each ion has the lowest form that any start reached. Other isomers weren't searched for, and may lie lower. Thresholds of attachment aren't checked against measurements."], "members": [{"member": "e⁻ + MoCl2 → MoCl + Cl⁻", "ωB97M-V": 0.35, "PBE0-D3(BJ)": 0.38, "r²SCAN-D4": 0.39, "B2GP-PLYP-D3(BJ)": 0.44, "CCSD(T)": 0.39}, {"member": "e⁻ + MoCl2(PMe3) → MoCl(PMe3) + Cl⁻", "ωB97M-V": 0.54, "PBE0-D3(BJ)": 0.53, "r²SCAN-D4": 0.49, "B2GP-PLYP-D3(BJ)": 0.59, "CCSD(T)": 0.48}, {"member": "e⁻ + MoCl2(PMe3)2 → MoCl(PMe3)2 + Cl⁻", "note": "The methods disagree on the spin of MoCl2(PMe3)2: the triplet is lower in r²SCAN-D4 and B2GP-PLYP-D3(BJ), by up to 0.11 eV. The relaxed MoCl2(PMe3)2 is taken as the quintet in every method.", "ωB97M-V": 1.1, "PBE0-D3(BJ)": 1.09, "r²SCAN-D4": 1.02, "B2GP-PLYP-D3(BJ)": 1.02}], "agreement": {"margin": 0.05, "all methods": {"on_each_member's_sign": {"agree": 3, "disagree": 0}, "on_each_pair's_order": {"agree": 3, "disagree": 0}}, "PBE0-D3(BJ) against ωB97M-V": {"on_each_member's_sign": {"agree": 3, "disagree": 0}, "on_each_pair's_order": {"agree": 3, "disagree": 0}, "mean_difference": 0.00333, "mean_absolute_difference_as_percent_of_the_mean_size": 2.5, "mean_absolute_difference_in_changes_between_members_as_percent_of_their_mean_size": 5.3}, "r²SCAN-D4 against ωB97M-V": {"on_each_member's_sign": {"agree": 3, "disagree": 0}, "on_each_pair's_order": {"agree": 3, "disagree": 0}, "mean_difference": -0.03, "mean_absolute_difference_as_percent_of_the_mean_size": 8.5, "mean_absolute_difference_in_changes_between_members_as_percent_of_their_mean_size": 16.0}, "B2GP-PLYP-D3(BJ) against ωB97M-V": {"on_each_member's_sign": {"agree": 3, "disagree": 0}, "on_each_pair's_order": {"agree": 3, "disagree": 0}, "mean_difference": 0.02, "mean_absolute_difference_as_percent_of_the_mean_size": 11.1, "mean_absolute_difference_in_changes_between_members_as_percent_of_their_mean_size": 22.7}, "CCSD(T) against ωB97M-V": {"on_each_member's_sign": {"agree": 2, "disagree": 0}, "on_each_pair's_order": {"agree": 1, "disagree": 0}, "mean_difference": -0.01, "mean_absolute_difference_as_percent_of_the_mean_size": 11.2, "mean_absolute_difference_in_changes_between_members_as_percent_of_their_mean_size": 52.6}}}, {"quantity": "the threshold at 0 K of dissociative ionisation, in eV", "methods_and_checks": ["A threshold is the least energy that an electron has to bring for the parts at rest, with no barrier or resonance calculated, and a negative one means that the step gives out energy. Single points in PySCF, in a triple-zeta basis with diffuse functions (quadruple zeta for CCSD(T)), on ωB97X-D3(BJ) structures, with a shared spin–orbit shift and, unless the value is vertical, zero-point energy. A member may never have been made. Each ion has the lowest form that any start reached. Other isomers weren't searched for, and may lie lower. The check that follows covers only the members that are marked as within it. On 16 measured thresholds of dissociative ionisation (of halomethanes, three hydrides and three carbonyls), ωB97M-V is off by a mean of 0.25 eV (2.1%), which passes the limit of 3% that was set beforehand, as do its trends."], "members": [{"member": "e⁻ + MoCl2 → MoCl⁺ + Cl + 2 e⁻", "ωB97M-V": 11.93, "PBE0-D3(BJ)": 12.03, "r²SCAN-D4": 12.27, "B2GP-PLYP-D3(BJ)": 11.99, "CCSD(T)": 12.06}, {"member": "e⁻ + MoCl2(PMe3) → MoCl(PMe3)⁺ + Cl + 2 e⁻", "ωB97M-V": 10.54, "PBE0-D3(BJ)": 10.45, "r²SCAN-D4": 10.49, "B2GP-PLYP-D3(BJ)": 10.49, "CCSD(T)": 10.57}, {"member": "e⁻ + MoCl2(PMe3)2 → MoCl(PMe3)2⁺ + Cl + 2 e⁻", "note": "The methods disagree on the spin of MoCl2(PMe3)2: the triplet is lower in r²SCAN-D4 and B2GP-PLYP-D3(BJ), by up to 0.11 eV. The relaxed MoCl2(PMe3)2 is taken as the quintet in every method.", "ωB97M-V": 9.84, "PBE0-D3(BJ)": 9.67, "r²SCAN-D4": 9.69, "B2GP-PLYP-D3(BJ)": 9.76}], "agreement": {"margin": 0.05, "all methods": {"on_each_member's_sign": {"agree": 3, "disagree": 0}, "on_each_pair's_order": {"agree": 3, "disagree": 0}}, "PBE0-D3(BJ) against ωB97M-V": {"on_each_member's_sign": {"agree": 3, "disagree": 0}, "on_each_pair's_order": {"agree": 3, "disagree": 0}, "mean_difference": -0.0533, "mean_absolute_difference_as_percent_of_the_mean_size": 1.1, "mean_absolute_difference_in_changes_between_members_as_percent_of_their_mean_size": 12.9}, "r²SCAN-D4 against ωB97M-V": {"on_each_member's_sign": {"agree": 3, "disagree": 0}, "on_each_pair's_order": {"agree": 3, "disagree": 0}, "mean_difference": 0.0467, "mean_absolute_difference_as_percent_of_the_mean_size": 1.7, "mean_absolute_difference_in_changes_between_members_as_percent_of_their_mean_size": 23.4}, "B2GP-PLYP-D3(BJ) against ωB97M-V": {"on_each_member's_sign": {"agree": 3, "disagree": 0}, "on_each_pair's_order": {"agree": 3, "disagree": 0}, "mean_difference": -0.0233, "mean_absolute_difference_as_percent_of_the_mean_size": 0.6, "mean_absolute_difference_in_changes_between_members_as_percent_of_their_mean_size": 6.7}, "CCSD(T) against ωB97M-V": {"on_each_member's_sign": {"agree": 2, "disagree": 0}, "on_each_pair's_order": {"agree": 1, "disagree": 0}, "mean_difference": 0.08, "mean_absolute_difference_as_percent_of_the_mean_size": 0.7, "mean_absolute_difference_in_changes_between_members_as_percent_of_their_mean_size": 7.2}}}, {"quantity": "the threshold at 0 K of dissociative attachment, with the electron on what remains, in eV", "methods_and_checks": ["A threshold is the least energy that an electron has to bring for the parts at rest, with no barrier or resonance calculated, and a negative one means that the step gives out energy. Single points in PySCF, in a triple-zeta basis with diffuse functions (quadruple zeta for CCSD(T)), on ωB97X-D3(BJ) structures, with a shared spin–orbit shift and, unless the value is vertical, zero-point energy. A member may never have been made. Each ion has the lowest form that any start reached. Other isomers weren't searched for, and may lie lower. Thresholds of attachment aren't checked against measurements."], "members": [{"member": "e⁻ + MoCl2 → MoCl⁻ + Cl", "note": "The quintet of MoCl⁻ lies too close to its septet to be sure of its spin.", "ωB97M-V": 2.82, "PBE0-D3(BJ)": 2.76, "r²SCAN-D4": 2.79, "B2GP-PLYP-D3(BJ)": 2.88, "CCSD(T)": 2.69}, {"member": "e⁻ + MoCl2(PMe3) → MoCl(PMe3)⁻ + Cl", "note": "In the reference determinant of B2GP-PLYP-D3(BJ), MoCl(PMe3)⁻ is a mixture of spins (⟨S²⟩ is 6.79, against 6.00 for a pure quintet), which makes B2GP-PLYP-D3(BJ) less sure. In B2GP-PLYP-D3(BJ), MoCl(PMe3)⁻ slid away from the electronic state that it started in.", "ωB97M-V": 3.65, "PBE0-D3(BJ)": 3.79, "r²SCAN-D4": 3.8, "B2GP-PLYP-D3(BJ)": 3.94, "CCSD(T)": 3.52}, {"member": "e⁻ + MoCl2(PMe3)2 → MoCl(PMe3)2⁻ + Cl", "note": "The methods disagree on the spin of MoCl2(PMe3)2: the triplet is lower in r²SCAN-D4 and B2GP-PLYP-D3(BJ), by up to 0.11 eV. The relaxed MoCl2(PMe3)2 is taken as the quintet in every method.", "ωB97M-V": 4.29, "PBE0-D3(BJ)": 4.17, "r²SCAN-D4": 4.01, "B2GP-PLYP-D3(BJ)": 3.79}], "agreement": {"margin": 0.05, "all methods": {"on_each_member's_sign": {"agree": 3, "disagree": 0}, "on_each_pair's_order": {"agree": 2, "disagree": 1}}, "PBE0-D3(BJ) against ωB97M-V": {"on_each_member's_sign": {"agree": 3, "disagree": 0}, "on_each_pair's_order": {"agree": 3, "disagree": 0}, "mean_difference": -0.0133, "mean_absolute_difference_as_percent_of_the_mean_size": 3.0, "mean_absolute_difference_in_changes_between_members_as_percent_of_their_mean_size": 17.7}, "r²SCAN-D4 against ωB97M-V": {"on_each_member's_sign": {"agree": 3, "disagree": 0}, "on_each_pair's_order": {"agree": 3, "disagree": 0}, "mean_difference": -0.0533, "mean_absolute_difference_as_percent_of_the_mean_size": 4.3, "mean_absolute_difference_in_changes_between_members_as_percent_of_their_mean_size": 29.3}, "B2GP-PLYP-D3(BJ) against ωB97M-V": {"on_each_member's_sign": {"agree": 3, "disagree": 0}, "on_each_pair's_order": {"agree": 2, "disagree": 1}, "mean_difference": -0.05, "mean_absolute_difference_as_percent_of_the_mean_size": 7.9, "mean_absolute_difference_in_changes_between_members_as_percent_of_their_mean_size": 53.7}, "CCSD(T) against ωB97M-V": {"on_each_member's_sign": {"agree": 2, "disagree": 0}, "on_each_pair's_order": {"agree": 1, "disagree": 0}, "mean_difference": -0.13, "mean_absolute_difference_as_percent_of_the_mean_size": 4.0, "mean_absolute_difference_in_changes_between_members_as_percent_of_their_mean_size": 0.0}}}]}